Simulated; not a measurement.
{"series": "recombinative desorption, as the cover of the other sites changes (reaction: Cl* + H* → HCl(g); crystal: Si; face: (001)-2×1; a guest atom: with one Ga atom just under the site; at the two atoms of one dimer (Si–Cl and Si–H))", "what_changes": "the cover of the other sites", "about": "These values are gathered from the members' own records, and the series may have further members that aren't given here. A pair of members is compared in the methods that have both. The methods disagree on it if two put it in opposite orders, each by more than any stated margin, and it's otherwise too close to tell if one is within that margin. Signs are counted likewise. A percentage is null where the mean size is within the margin. Agreement between methods doesn't show that they're right.", "quantities": [{"quantity": "the largest rise on the whole way from the reactants to the products, any desorption included, in eV", "methods_and_checks": ["Plane-wave PAW DFT on slabs in the DFT code, with no zero-point terms. A learned potential proposed the structures, r²SCAN+rVV10 converged them, and any other method is a single point on those. This sort of step missed our check against measurements. Against 6 measured barriers to the desorption of H₂ from Si, Ge and diamond, and of HCl and HBr from Ge, with zero-point terms added and the lowest of our mechanisms for each, r²SCAN+rVV10 was off by 0.33 eV on average (15% of their mean size), and too high in 4. On the same structures the error was 0.34 eV (15%) in HSE06-D3(BJ), 0.43 eV (19%) in rev-vdW-DF2, 0.49 eV (21%) in RPBE. Of 8 differences over 0.3 eV between those cases, r²SCAN+rVV10 had the right sign in 8, and was off by 0.63 eV (39%) on average. Most of the references rest on desorption peaks with an assumed prefactor, and are uncertain by about 15%. The largest misses, on diamond, are each for one mechanism. RPBE has no dispersion term, so can put a state that dispersion binds, as it does a large adsorbed molecule, far too high. The methods' agreement is therefore also counted without it."], "members": [{"member": "H", "r²SCAN+rVV10": 2.33, "HSE06-D3(BJ)": 2.14, "rev-vdW-DF2": 2.26, "RPBE": 2.19}, {"member": "none", "note": "No saddle was found. Its own record lists a doubt.", "r²SCAN+rVV10": 2.82, "HSE06-D3(BJ)": 2.76, "rev-vdW-DF2": 2.55, "RPBE": 2.27}], "agreement": {"margin": 0.03, "all methods but RPBE": {"on_each_member's_sign": {"agree": 2, "disagree": 0}, "on_each_pair's_order": {"agree": 1, "disagree": 0}}, "all methods": {"on_each_member's_sign": {"agree": 2, "disagree": 0}, "on_each_pair's_order": {"agree": 1, "disagree": 0}}, "HSE06-D3(BJ) against r²SCAN+rVV10": {"on_each_member's_sign": {"agree": 2, "disagree": 0}, "on_each_pair's_order": {"agree": 1, "disagree": 0}, "mean_difference": -0.125, "mean_absolute_difference_as_percent_of_the_mean_size": 4.9, "mean_absolute_difference_in_changes_between_members_as_percent_of_their_mean_size": 26.5}, "rev-vdW-DF2 against r²SCAN+rVV10": {"on_each_member's_sign": {"agree": 2, "disagree": 0}, "on_each_pair's_order": {"agree": 1, "disagree": 0}, "mean_difference": -0.17, "mean_absolute_difference_as_percent_of_the_mean_size": 6.6, "mean_absolute_difference_in_changes_between_members_as_percent_of_their_mean_size": 40.8}, "RPBE against r²SCAN+rVV10": {"on_each_member's_sign": {"agree": 2, "disagree": 0}, "on_each_pair's_order": {"agree": 1, "disagree": 0}, "mean_difference": -0.345, "mean_absolute_difference_as_percent_of_the_mean_size": 13.4, "mean_absolute_difference_in_changes_between_members_as_percent_of_their_mean_size": 83.7}}}, {"quantity": "the reaction energy, in eV", "methods_and_checks": ["Plane-wave PAW DFT on slabs in the DFT code, with no zero-point terms. A learned potential proposed the structures, r²SCAN+rVV10 converged them, and any other method is a single point on those. This sort of step missed our check against measurements. Against 6 measured barriers to the desorption of H₂ from Si, Ge and diamond, and of HCl and HBr from Ge, with zero-point terms added and the lowest of our mechanisms for each, r²SCAN+rVV10 was off by 0.33 eV on average (15% of their mean size), and too high in 4. On the same structures the error was 0.34 eV (15%) in HSE06-D3(BJ), 0.43 eV (19%) in rev-vdW-DF2, 0.49 eV (21%) in RPBE. Of 8 differences over 0.3 eV between those cases, r²SCAN+rVV10 had the right sign in 8, and was off by 0.63 eV (39%) on average. Most of the references rest on desorption peaks with an assumed prefactor, and are uncertain by about 15%. The largest misses, on diamond, are each for one mechanism. RPBE has no dispersion term, so can put a state that dispersion binds, as it does a large adsorbed molecule, far too high. The methods' agreement is therefore also counted without it."], "members": [{"member": "H", "r²SCAN+rVV10": 2.33, "HSE06-D3(BJ)": 2.14, "rev-vdW-DF2": 2.26, "RPBE": 1.97}, {"member": "none", "note": "Its own record lists a doubt.", "r²SCAN+rVV10": 2.82, "HSE06-D3(BJ)": 2.76, "rev-vdW-DF2": 2.55, "RPBE": 2.27}], "agreement": {"margin": 0.03, "all methods but RPBE": {"on_each_member's_sign": {"agree": 2, "disagree": 0}, "on_each_pair's_order": {"agree": 1, "disagree": 0}}, "all methods": {"on_each_member's_sign": {"agree": 2, "disagree": 0}, "on_each_pair's_order": {"agree": 1, "disagree": 0}}, "HSE06-D3(BJ) against r²SCAN+rVV10": {"on_each_member's_sign": {"agree": 2, "disagree": 0}, "on_each_pair's_order": {"agree": 1, "disagree": 0}, "mean_difference": -0.125, "mean_absolute_difference_as_percent_of_the_mean_size": 4.9, "mean_absolute_difference_in_changes_between_members_as_percent_of_their_mean_size": 26.5}, "rev-vdW-DF2 against r²SCAN+rVV10": {"on_each_member's_sign": {"agree": 2, "disagree": 0}, "on_each_pair's_order": {"agree": 1, "disagree": 0}, "mean_difference": -0.17, "mean_absolute_difference_as_percent_of_the_mean_size": 6.6, "mean_absolute_difference_in_changes_between_members_as_percent_of_their_mean_size": 40.8}, "RPBE against r²SCAN+rVV10": {"on_each_member's_sign": {"agree": 2, "disagree": 0}, "on_each_pair's_order": {"agree": 1, "disagree": 0}, "mean_difference": -0.455, "mean_absolute_difference_as_percent_of_the_mean_size": 17.7, "mean_absolute_difference_in_changes_between_members_as_percent_of_their_mean_size": 38.8}}}]}